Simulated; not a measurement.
{"formula": "CsNbB2O6", "space_group": "Pmn2_1", "property": "an insulator's quasiparticle gap, with spin–orbit coupling", "method": {"name": "G₀W₀ with spin–orbit coupling, starting from the crystal as relaxed in r²SCAN", "program": "dft", "run_in": "G₀W₀ with spin–orbit coupling", "as_run": ["G₀W₀ from r²SCAN, by the DFT code, on the structure that r²SCAN relaxed in the DFT code, with the screening's full dependence on frequency and without phonons. Each band edge is then moved as spin–orbit coupling moves it in r²SCAN."], "by_quantity": ["band gap, least direct gap: G₀W₀ from r²SCAN, plus r²SCAN's shift by spin–orbit coupling"], "in_general": "One step of many-body perturbation theory corrects the band edges, usually r²SCAN's. With elements beyond Ni, each then moves as spin–orbit coupling moves it in r²SCAN. Excitons and phonons are left out. On 23 heavy-atom crystals it missed measured gaps by 0.2 eV on average and 0.9 at worst, mostly too wide. Beyond those, CsF's was 0.8 too narrow. Copper's filled d levels make gaps about 1 eV too narrow, probably partly because our basis is incomplete. The DFT code calculates the quasiparticle levels, and r²SCAN's with and without the coupling. Our own scripts extrapolate the first in plane waves and k-points, interpolate them onto the crystal's denser bands, and add the coupling's effect.", "caveats": ["No parameter was fitted to measurement, but r²SCAN is G₀W₀'s usual start here because it came nearest to measured gaps in tests, which may have included this crystal."]}, "notes": ["G₀W₀ from r²SCAN, by the DFT code, on the structure that r²SCAN relaxed in the DFT code, with the screening's full dependence on frequency and without phonons. Each band edge is then moved as spin–orbit coupling moves it in r²SCAN."], "structure": {"cell": {"a": 7.579, "b": 3.996, "c": 9.766}, "sites": [["Cs", "2a", 0, 0.0305, 0], ["Nb", "2a", 0, 0.3859, 0.3897], ["B", "4b", 0.1632, 0.5111, 0.678], ["O", "2a", 0, 0.5346, 0.7439], ["O", "2a", 0, 0.937, 0.3889], ["O", "4b", 0.1765, 0.4408, 0.5429], ["O", "4b", 0.191, 0.4346, 0.2551]], "relaxed_in": "r²SCAN", "starting_structure": "a measured one from the Crystallography Open Database"}, "values": {"band_gap_by_G₀W₀_plus_r²SCAN's_shift_by_spin–orbit_coupling_in_eV": 5.8, "least_direct_gap_by_G₀W₀_plus_r²SCAN's_shift_by_spin–orbit_coupling_in_eV": 6.11, "excess_of_the_least_direct_gap_over_the_band_gap_by_G₀W₀_plus_r²SCAN's_shift_by_spin–orbit_coupling_in_eV": 0.31}, "notes_on_the_results": {"notes": ["Band gap in G₀W₀, with spin–orbit coupling: 5.80 eV, indirect, from the zone-boundary point k = (0, 0.5, 0) to Γ. The least direct gap is 6.11 eV, at Γ. Here k is in the reciprocal axes of the conventional cell. Without the coupling the band gap is 5.81 eV. The steps and the error that follow are of that gap.", "In r²SCAN, G₀W₀'s two edge states lie 3.81 eV apart. With bare exact exchange in place of r²SCAN's exchange and correlation they would lie 14.1 eV apart, so screening takes back 8.2 eV. The quasiparticles' weights Z are 0.76 at the top and 0.80 at the bottom.", "Convergence: 20 k-points, with the screening and the empty bands cut off at 100 eV, give an unconverged 5.55 eV. Extrapolating the mesh, from 8 and 20 points, changes that by 0.00 eV. Extrapolating the basis, by runs with harder PAW files and cutoffs of up to 260 eV on a coarser mesh, and by a remainder that is fitted to higher cutoffs in small cells, changes it by +0.26 eV. The numerical error is about ±0.08 eV, mostly from the basis."], "on_the_method": {"caveats": ["The numerical error is about ±0.08 eV, mostly from the basis."], "uncertainty_of_the_calculation": {"band gap": "0.08 eV"}}}, "run_times": {"this_calculation": ["G₀W₀@r²SCAN quasiparticle energies with their ground state, 4 runs (20 atoms): from 14 s (2 k-points, 736 bands, 100 eV screening cutoff) to 94 s (8 k-points, 736 bands, 100 eV screening cutoff) on 4 vCPUs, summing to 4.4 min.", "G₀W₀@r²SCAN quasiparticle energies with their ground state, 2 runs (20 atoms): 49 s (20 k-points, 736 bands, 100 eV screening cutoff) and 66 s (2 k-points, 2,879 bands, 260 eV screening cutoff) on 16 vCPUs (AMD EPYC).", "r²SCAN single point with band energies (20 atoms, 36 k-points, bands at 8 k-points): 20 s on 4 vCPUs (AMD EPYC).", "r²SCAN+SOC single point with band energies (20 atoms, 36 k-points, with a search for the band edges over many further k-points): 30 s on 16 vCPUs (AMD EPYC).", "Together these used 58 vCPU-minutes."]}}